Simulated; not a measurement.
{"series": "Ions by the loss of Br from SiBrI2X, in the gas", "what_changes": "the ligand X", "about": "These values are gathered from the members' own records, and the series may have further members that aren't given here. A pair of members is compared in the methods that have both. The methods disagree on it if two put it in opposite orders, each by more than any stated margin, and it's otherwise too close to tell if one is within that margin. Signs are counted likewise. A percentage is null where the mean size is within the margin. Agreement between methods doesn't show that they're right.", "quantities": [{"quantity": "the threshold at 0 K of dissociative attachment, with the electron on what is lost, in eV", "methods_and_checks": ["A threshold is the least energy that an electron has to bring for the parts at rest, with no barrier or resonance calculated, and a negative one means that the step gives out energy. Single points in PySCF, in a triple-zeta basis with diffuse functions (quadruple zeta for CCSD(T)), on ωB97X-D3(BJ) structures, with a shared spin–orbit shift and, unless the value is vertical, zero-point energy. A member may never have been made. Each ion has the lowest form that any start reached. Other isomers weren't searched for, and may lie lower. Thresholds of attachment aren't checked against measurements."], "members": [{"member": "e⁻ + SiHBrI2 → SiHI2 + Br⁻ (X = H)", "ωB97M-V": 0.5, "PBE0-D3(BJ)": 0.41, "r²SCAN-D4": 0.32, "B2GP-PLYP-D3(BJ)": 0.46, "CCSD(T)": 0.45}, {"member": "e⁻ + SiFBrI2 → SiFI2 + Br⁻ (X = F)", "ωB97M-V": 0.55, "PBE0-D3(BJ)": 0.46, "r²SCAN-D4": 0.38, "B2GP-PLYP-D3(BJ)": 0.51, "CCSD(T)": 0.52}, {"member": "e⁻ + SiClBrI2 → SiClI2 + Br⁻ (X = Cl)", "ωB97M-V": 0.44, "PBE0-D3(BJ)": 0.35, "r²SCAN-D4": 0.24, "B2GP-PLYP-D3(BJ)": 0.4, "CCSD(T)": 0.39}], "agreement": {"margin": 0.05, "all methods": {"on_each_member's_sign": {"agree": 3, "disagree": 0}, "on_each_pair's_order": {"agree": 2, "disagree": 0, "too_close_to_tell": 1}}, "PBE0-D3(BJ) against ωB97M-V": {"on_each_member's_sign": {"agree": 3, "disagree": 0}, "on_each_pair's_order": {"agree": 2, "disagree": 0, "too_close_to_tell": 1}, "mean_difference": -0.09, "mean_absolute_difference_as_percent_of_the_mean_size": 18.1, "mean_absolute_difference_in_changes_between_members_as_percent_of_their_mean_size": 0.0}, "r²SCAN-D4 against ωB97M-V": {"on_each_member's_sign": {"agree": 3, "disagree": 0}, "on_each_pair's_order": {"agree": 2, "disagree": 0, "too_close_to_tell": 1}, "mean_difference": -0.183, "mean_absolute_difference_as_percent_of_the_mean_size": 36.9, "mean_absolute_difference_in_changes_between_members_as_percent_of_their_mean_size": 27.3}, "B2GP-PLYP-D3(BJ) against ωB97M-V": {"on_each_member's_sign": {"agree": 3, "disagree": 0}, "on_each_pair's_order": {"agree": 2, "disagree": 0, "too_close_to_tell": 1}, "mean_difference": -0.04, "mean_absolute_difference_as_percent_of_the_mean_size": 8.1, "mean_absolute_difference_in_changes_between_members_as_percent_of_their_mean_size": 0.0}, "CCSD(T) against ωB97M-V": {"on_each_member's_sign": {"agree": 3, "disagree": 0}, "on_each_pair's_order": {"agree": 2, "disagree": 0, "too_close_to_tell": 1}, "mean_difference": -0.0433, "mean_absolute_difference_as_percent_of_the_mean_size": 8.7, "mean_absolute_difference_in_changes_between_members_as_percent_of_their_mean_size": 18.2}}}, {"quantity": "the threshold at 0 K of dissociative ionisation, in eV", "methods_and_checks": ["A threshold is the least energy that an electron has to bring for the parts at rest, with no barrier or resonance calculated, and a negative one means that the step gives out energy. Single points in PySCF, in a triple-zeta basis with diffuse functions (quadruple zeta for CCSD(T)), on ωB97X-D3(BJ) structures, with a shared spin–orbit shift and, unless the value is vertical, zero-point energy. A member may never have been made. Each ion has the lowest form that any start reached. Other isomers weren't searched for, and may lie lower. The check that follows covers only the members that are marked as within it. On 16 measured thresholds of dissociative ionisation (of halomethanes, three hydrides and three carbonyls), ωB97M-V is off by a mean of 0.25 eV (2.1%), which passes the limit of 3% that was set beforehand, as do its trends."], "members": [{"member": "e⁻ + SiHBrI2 → SiHI2⁺ + Br + 2 e⁻ (X = H)", "ωB97M-V": 11.07, "PBE0-D3(BJ)": 11.13, "r²SCAN-D4": 11.13, "B2GP-PLYP-D3(BJ)": 11.01, "CCSD(T)": 11.05}, {"member": "e⁻ + SiFBrI2 → SiFI2⁺ + Br + 2 e⁻ (X = F)", "ωB97M-V": 11.3, "PBE0-D3(BJ)": 11.37, "r²SCAN-D4": 11.37, "B2GP-PLYP-D3(BJ)": 11.25, "CCSD(T)": 11.29}, {"member": "e⁻ + SiClBrI2 → SiClI2⁺ + Br + 2 e⁻ (X = Cl)", "ωB97M-V": 11.03, "PBE0-D3(BJ)": 11.08, "r²SCAN-D4": 11.06, "B2GP-PLYP-D3(BJ)": 10.98, "CCSD(T)": 11.02}], "agreement": {"margin": 0.05, "all methods": {"on_each_member's_sign": {"agree": 3, "disagree": 0}, "on_each_pair's_order": {"agree": 2, "disagree": 0, "too_close_to_tell": 1}}, "PBE0-D3(BJ) against ωB97M-V": {"on_each_member's_sign": {"agree": 3, "disagree": 0}, "on_each_pair's_order": {"agree": 2, "disagree": 0, "too_close_to_tell": 1}, "mean_difference": 0.06, "mean_absolute_difference_as_percent_of_the_mean_size": 0.5, "mean_absolute_difference_in_changes_between_members_as_percent_of_their_mean_size": 7.4}, "r²SCAN-D4 against ωB97M-V": {"on_each_member's_sign": {"agree": 3, "disagree": 0}, "on_each_pair's_order": {"agree": 2, "disagree": 0, "too_close_to_tell": 1}, "mean_difference": 0.0533, "mean_absolute_difference_as_percent_of_the_mean_size": 0.5, "mean_absolute_difference_in_changes_between_members_as_percent_of_their_mean_size": 14.8}, "B2GP-PLYP-D3(BJ) against ωB97M-V": {"on_each_member's_sign": {"agree": 3, "disagree": 0}, "on_each_pair's_order": {"agree": 2, "disagree": 0, "too_close_to_tell": 1}, "mean_difference": -0.0533, "mean_absolute_difference_as_percent_of_the_mean_size": 0.5, "mean_absolute_difference_in_changes_between_members_as_percent_of_their_mean_size": 3.7}, "CCSD(T) against ωB97M-V": {"on_each_member's_sign": {"agree": 3, "disagree": 0}, "on_each_pair's_order": {"agree": 2, "disagree": 0, "too_close_to_tell": 1}, "mean_difference": -0.0133, "mean_absolute_difference_as_percent_of_the_mean_size": 0.1, "mean_absolute_difference_in_changes_between_members_as_percent_of_their_mean_size": 3.7}}}, {"quantity": "the threshold at 0 K of dissociative attachment, with the electron on what remains, in eV", "methods_and_checks": ["A threshold is the least energy that an electron has to bring for the parts at rest, with no barrier or resonance calculated, and a negative one means that the step gives out energy. Single points in PySCF, in a triple-zeta basis with diffuse functions (quadruple zeta for CCSD(T)), on ωB97X-D3(BJ) structures, with a shared spin–orbit shift and, unless the value is vertical, zero-point energy. A member may never have been made. Each ion has the lowest form that any start reached. Other isomers weren't searched for, and may lie lower. Thresholds of attachment aren't checked against measurements."], "members": [{"member": "e⁻ + SiHBrI2 → SiHI2⁻ + Br (X = H)", "ωB97M-V": 0.85, "PBE0-D3(BJ)": 1.01, "r²SCAN-D4": 1.06, "B2GP-PLYP-D3(BJ)": 1.01, "CCSD(T)": 0.91}, {"member": "e⁻ + SiFBrI2 → SiFI2⁻ + Br (X = F)", "ωB97M-V": 0.55, "PBE0-D3(BJ)": 0.73, "r²SCAN-D4": 0.79, "B2GP-PLYP-D3(BJ)": 0.72, "CCSD(T)": 0.67}, {"member": "e⁻ + SiClBrI2 → SiClI2⁻ + Br (X = Cl)", "ωB97M-V": 0.4, "PBE0-D3(BJ)": 0.56, "r²SCAN-D4": 0.61, "B2GP-PLYP-D3(BJ)": 0.55, "CCSD(T)": 0.48}], "agreement": {"margin": 0.05, "all methods": {"on_each_member's_sign": {"agree": 3, "disagree": 0}, "on_each_pair's_order": {"agree": 3, "disagree": 0}}, "PBE0-D3(BJ) against ωB97M-V": {"on_each_member's_sign": {"agree": 3, "disagree": 0}, "on_each_pair's_order": {"agree": 3, "disagree": 0}, "mean_difference": 0.167, "mean_absolute_difference_as_percent_of_the_mean_size": 27.8, "mean_absolute_difference_in_changes_between_members_as_percent_of_their_mean_size": 4.4}, "r²SCAN-D4 against ωB97M-V": {"on_each_member's_sign": {"agree": 3, "disagree": 0}, "on_each_pair's_order": {"agree": 3, "disagree": 0}, "mean_difference": 0.22, "mean_absolute_difference_as_percent_of_the_mean_size": 36.7, "mean_absolute_difference_in_changes_between_members_as_percent_of_their_mean_size": 6.7}, "B2GP-PLYP-D3(BJ) against ωB97M-V": {"on_each_member's_sign": {"agree": 3, "disagree": 0}, "on_each_pair's_order": {"agree": 3, "disagree": 0}, "mean_difference": 0.16, "mean_absolute_difference_as_percent_of_the_mean_size": 26.7, "mean_absolute_difference_in_changes_between_members_as_percent_of_their_mean_size": 4.4}, "CCSD(T) against ωB97M-V": {"on_each_member's_sign": {"agree": 3, "disagree": 0}, "on_each_pair's_order": {"agree": 3, "disagree": 0}, "mean_difference": 0.0867, "mean_absolute_difference_as_percent_of_the_mean_size": 14.4, "mean_absolute_difference_in_changes_between_members_as_percent_of_their_mean_size": 13.3}}}]}